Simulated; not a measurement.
{"formula": "Ti2CrCoRh2Al2", "space_group": "P-4m2", "property": "magnetic moments under pressure", "method": {"name": "r²SCAN, from cells of slightly less and more volume with the shape and atoms relaxed, at 0 K", "program": "dft", "known_error": "In our tests of r²SCAN on three strongly magnetic metals, the net moment's fall with pressure was within 12% of the measured one in two of them, but three times too small in YFe₂, and in 29 crystals whose d ln m/d ln V was 1 or more, another meta-GGA found no magnetic order in half, and typically differed by a factor of two in the rest."}, "notes": ["The remaining notes are on the crystal's structure and ground state.", "r²SCAN puts the magnetic metals Cr, Fe and Co too low in energy beside many of their compounds, so one that has been made can seem unstable, most of all where that element is among its competing phases.", "r²SCAN can give a metal moments that are too large, or that the real one lacks, and can choose the wrong order."], "values": {"log_moment_slope_with_log_volume": 1.58, "hydrostatic_bulk_modulus_GPa": 172}, "structure": {"cell": {"a": 4.255, "c": 6.069}, "sites": [["Ti", "2g", 0, 0.5, 0.2559], ["Cr", "1a", 0, 0, 0], ["Co", "1c", 0.5, 0.5, 0.5], ["Rh", "1b", 0.5, 0.5, 0], ["Rh", "1d", 0, 0, 0.5], ["Al", "2g", 0, 0.5, 0.7402]], "relaxed_in": "r²SCAN", "starting_structure": "a calculated one from the Open Quantum Materials Database"}, "ground_state": {"method": "r²SCAN", "program": "dft", "energy_above_hull_meV_per_atom": 10, "magnetic_order": "ferrimagnetic"}, "notes_on_the_results": {"notes": ["With 2% less and more volume (steps of 0.02 in ln V), and the shape and atoms relaxed, in the same magnetic order, the pressure changes by +3.60 and −3.28 GPa, which is a bulk modulus of 172 GPa. Each 1% of volume changes a by 0.33% and c by 0.33%.", "The integral of the spin density's size, which is 0.67 μB per atom, changes by −3.11% when squeezed and by +3.20% when stretched, so d ln m/d ln V is 1.58. The net moment changes by −0.003 and +0.009 μB per formula unit."]}, "run_times": {"this_property": ["r²SCAN relaxation in a fixed cell, 5 runs (8 atoms, 768 k-points, spin-polarised): from 9 s (1 step) to 26 s (3 steps) on 16 vCPUs (AMD EPYC), summing to 79 s."]}}